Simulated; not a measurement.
{"formula": "HfCo2Ir", "space_group": "P4/mmm", "property": "optical response and colour of a metal", "method": {"name": "r²SCAN", "program": "dft", "known_error": "In our tests on 21 metals, its reflectance near 633 nm missed the measured one by 4 percentage points in the median, but by 19 to 28 in copper, TiN and AuAl₂, and in an earlier test by 38 in VN."}, "notes": ["The spectrum is that of independent particles, without local fields or spin–orbit coupling. The free electrons' damping isn't calculated, but taken as 0.1 eV. The transitions between bands are smeared by 0.1 eV, and their lifetimes, which would smooth peaks and dips, are left out.", "A reflectance is a flat surface's at normal incidence, and the colour is that of its mirror reflection in daylight. They and ε are means over polarisations. The film is free-standing and has that mean ε, and the sunlight is AM1.5G. The sphere is far smaller than the wavelength, and a value for a range is a mean over photon energy. The dip is the lowest clear local minimum from 390 to 750 nm, and its place is only rough.", "These are the figures of the magnetic order that is given, and can change much with that order. The plasma energy and colour can be far off if the moments are false.", "The lowest plasmon is taken as the first energy at which ε₁ rises through zero with an ε₂ under 2, or under 5 if that zero is sharp. The strongest peak of energy loss can lie far higher. Over 8 eV ε₁ often grazes zero, so the plasmon can be many eV wide, and another zero could have counted. Its energy hasn't been tested against measurement.", "The remaining notes are on the crystal's structure and ground state.", "r²SCAN puts the magnetic metals Cr, Fe and Co too low in energy beside many of their compounds, so one that has been made can seem unstable, most of all where that element is among its competing phases.", "r²SCAN can give a metal moments that are too large, or that the real one lacks, and can choose the wrong order."], "values": {"unscreened_plasma_energy_of_free_electrons_eV": 3.39, "least_unscreened_plasma_energy_over_polarisations_eV": 1.84, "polarisation_of_plasmon_and_onset": "across c", "lowest_plasmon_eV": 16.36, "interband_onset_eV": null, "reflectance_percent": {"450 nm": 55, "550 nm": 59, "633 nm": 55, "650 nm": 54}, "permittivity_at_633_nm": {"ε1": 17, "ε2": 30}, "dip_in_reflectance": {"wavelength_nm": 720, "reflectance_percent": 53}, "interband_ε2": {"0.5 eV": 26, "0.75 eV": 27, "1 eV": 34, "1.25 eV": 37, "1.5 eV": 30, "2 eV": 31, "3 eV": 27, "5 eV": 10}, "colour_CIELAB": {"L*": 80, "a*": -2, "b*": 2, "C*": 3}, "sunlight_absorbed_by_an_opaque_piece_percent": 43, "daylight_through_a_10_nm_film_percent": 13, "width_of_hyperbolic_range_eV": 0.0, "absorption_of_a_small_sphere_in_water_um2_per_um3": {"400 to 700 nm": 8.4, "700 to 1350 nm": 3.5}, "mean_interband_ε2_from_800_to_2500_nm": 31}, "structure": {"cell": {"a": 3.743, "c": 4.006}, "sites": [["Hf", "1a", 0, 0, 0], ["Co", "2e", 0, 0.5, 0.5], ["Ir", "1c", 0.5, 0.5, 0]], "relaxed_in": "r²SCAN", "starting_structure": "a calculated one from the Alexandria database"}, "ground_state": {"method": "r²SCAN", "program": "dft", "energy_above_hull_meV_per_atom": 138, "magnetic_order": "antiferromagnetic"}, "notes_on_the_results": {"notes": ["The free electrons' plasma energy is 3.39 eV (3.9 across c and 1.8 along c). The plasmon is given for light polarised across c, where the crystal conducts best. That polarisation's ε₁ first rises through zero at 0.63 eV, but with an ε₂ of 33 that is too damped to count as a plasmon. The lowest zero that is sharp, or has little loss, is the plasmon at 16.36 eV.", "Up to 8 eV, the mean ε₂ of the transitions between bands has local peaks of 37 at 1.2 eV and 33 at 2.1 eV. For light polarised across c, the ε₂ of the transitions between bands is already over 1 at 0.3 eV, the lowest energy that is looked at, so no onset is given. A clear window, in which it stays under 1 just above the plasmon, is looked for only where the plasmon lies under 5 eV.", "At 633 nm, depending on the polarisation, it reflects 53% across c and 59% along c, a contrast of 6 points.", "The absorption of a small sphere of it in water has no strong, clear peak between 0.5 and 5 eV, but rises to 52 μm² per μm³ by 5 eV. The sphere's plasmon needs ε₁ near −3.5 and a small ε₂.", "From 3.77 eV to 4.10 eV, ε₁ is negative for one polarisation and positive for another, and that is the widest of several such stretches. But to count as hyperbolic it has to be larger in size than ε₂ in both, and no such range is 0.05 eV wide. Within that stretch it comes nearest at 3.84 eV, where ε is 0.84 + 16i across c and −7.2 + 17i along c."]}, "run_times": {"this_property": ["r²SCAN single point with independent-particle optics (8 atoms, 768 k-points, 192-point k-mesh for the optics, 154 bands, k·p interpolation between the k-points, spin-polarised): 3.2 min on 4 vCPUs (AMD EPYC)."]}}